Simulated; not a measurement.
{"formula": "MgZrCr", "space_group": "P4/nmm", "property": "electric field gradients and quadrupole couplings", "method": {"name": "r²SCAN", "program": "dft", "known_error": "In our tests on 74 crystals, none a known magnet or with a U, 83 quadrupole couplings lay typically 10% from the measured ones, but small ones can be far off, and in four salts with nearly degenerate d orbitals Fe's Mössbauer splittings were mostly 1.6 to 3 times too large."}, "notes": ["The gradients are for atoms at rest. Vzz is the tensor's principal value of largest size. A coupling is the size of eQVzz/h, for the isotope's tabulated quadrupole moment Q (Stone, IAEA, INDC(NDS)-0833, 2021).", "The gradients are those of the magnetic state, whose order, uneven filling of the orbitals or slight distortion can give a site a gradient or an asymmetry that the structure's symmetry forbids. Where it makes a site's atoms differ, the largest is given. An NQR line leaves out the hyperfine field of that order, which would split it.", "The remaining notes are on the crystal's structure and ground state.", "r²SCAN puts the magnetic metals Cr, Fe and Co too low in energy beside many of their compounds, so one that has been made can seem unstable, most of all where that element is among its competing phases.", "r²SCAN can give a metal moments that are too large, or that the real one lacks, and can choose the wrong order.", "r²SCAN's large moments on Cr made several metals' volumes over 5% too large in our tests."], "caution": "Some of these results are doubtful; see the notes after them.", "structure": {"origin_choice": 2, "cell": {"a": 3.035, "c": 12.827}, "sites": [["Mg", "2c", 0.25, 0.25, 0.096], ["Zr", "2c", 0.25, 0.25, 0.7039], ["Cr", "2c", 0.25, 0.25, 0.4471]], "relaxed_in": "r²SCAN", "starting_structure": "a calculated one from the Alexandria database"}, "values": {"sites": {"Mg": {"Vzz_1e21_V_per_m2": -1.1, "asymmetry": 0.0, "Vzz_axis": "along c", "isotope": "25Mg", "quadrupole_coupling_size_MHz": 5.31, "highest_NQR_line_MHz": 1.59}, "Zr": {"Vzz_1e21_V_per_m2": -3.23, "asymmetry": 0.0, "isotope": "91Zr", "quadrupole_coupling_size_MHz": 13.7, "highest_NQR_line_MHz": 4.12}, "Cr": {"Vzz_1e21_V_per_m2": -0.96, "asymmetry": 0.0, "isotope": "53Cr", "quadrupole_coupling_size_MHz": 3.48, "highest_NQR_line_MHz": 1.74}}}, "ground_state": {"method": "r²SCAN", "program": "dft", "energy_above_hull_meV_per_atom": 76, "magnetic_order": "antiferromagnetic"}, "notes_on_the_results": {"notes": ["At Zr and Cr, a coarser mesh of k-points may change the gradient by up to a quarter, or by 0.04 × 10²¹ V/m² where it is small."]}, "run_times": {"this_property": ["r²SCAN single point with electric field gradients, 2 runs (12 atoms, spin-polarised): 19 s (392 k-points) and 26 s (900 k-points) on 16 vCPUs (AMD EPYC)."]}}